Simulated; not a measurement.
{"formula": "C20H12Cd3N14S6", "space_group": "P-1", "property": "surface energy and band edges", "of": {"face": "(0 0 1)", "termination": "S (out of NS), with 2 H (out of H2N) at 1.31 Å, C at 1.60 Å, 2 C at 2.15 Å, N (out of H2N) at 2.76 Å, CN at 3.42 Å, H at 3.90 Å, N (out of NS) at 4.19 Å and Cd at 4.56 Å beneath it as cut"}, "method": {"name": "r²SCAN+rVV10 on a slab, with HSE06 for the band edges that are marked so", "program": "dft", "known_error": "In our tests on ten faces, ionisation energies were on average 0.4 eV off in HSE06 and 0.8 in r²SCAN, and up to 1.1 and 1.7 too low (MgO), and seven faces' affinities 0.3 and 0.4 eV off on average, and up to 0.9 and 1.2; the surface energy is untested."}, "notes": ["The band edges are the crystal's own, and leave out the face's states in the gap.", "Layers, chains or molecules can stay where the learned potential left them, with forces under the limit, so the outer atoms' moves are unsure.", "The cut isn't flat, but goes round some atoms.", "The cut breaks 3.7 Cd–S (2.76 Å) bonds per nm², for the two new faces together.", "The slab is bare and stoichiometric. A learned potential (PET-OMat) chose its cut and starting positions, from which r²SCAN+rVV10 relaxed it, with its middle held. A reconstruction may have been missed.", "The remaining notes are on the crystal's structure and ground state.", "The gap in r²SCAN+rVV10 is typically 20 to 30% too narrow, by our tests."], "caution": "Some of these results are doubtful; see the notes after them.", "values": {"surface_energy_J_per_m2": 0.25, "ionisation_energy_eV": 6.54, "electron_affinity_eV": 4.09, "ionisation_energy_hse06_eV": 6.99, "electron_affinity_hse06_eV": 3.71, "gap_at_face_eV": 2.01, "filled_surface_states_above_valence_top_eV": 0.44, "tensile_surface_stress_averaged_over_directions_N_per_m": 0.3, "outer_atoms_move_out_from_slab_middle_A": {"S": -2.58}}, "structure": {"cell": {"a": 6.865, "b": 8.427, "c": 13.747, "alpha": 86.9, "beta": 84.67, "gamma": 68.71}, "sites": [["Cd", "1a", 0, 0, 0], ["Cd", "2i", 0.1453, 0.5354, 0.6832], ["C", "2i", -0.0108, 0.7001, 0.4666], ["C", "2i", 0.1081, 0.3028, 0.1049], ["C", "2i", 0.2578, 0.8514, 0.7804], ["C", "2i", 0.2791, 0.8659, 0.1889], ["C", "2i", 0.3175, 0.9222, 0.3983], ["C", "2i", 0.3546, 0.8778, 0.4941], ["C", "2i", 0.3897, 0.3876, 0.8907], ["C", "2i", 0.4405, 0.7621, 0.2444], ["C", "2i", 0.4521, 0.7146, 0.0534], ["C", "2i", 0.5038, 0.2917, 0.5076], ["N", "2i", -0.0018, 0.6784, 0.5513], ["N", "2i", 0.047, 0.2379, 0.0472], ["N", "2i", 0.2375, 0.7519, 0.7297], ["N", "2i", 0.2872, 0.8398, 0.0942], ["N", "2i", 0.3967, 0.3639, 0.7952], ["N", "2i", 0.4342, 0.7837, 0.3443], ["N", "2i", 0.4564, 0.3493, 0.598], ["H", "2i", 0.1438, 0.9667, 0.2212], ["H", "2i", 0.2207, 0.0401, 0.3653], ["H", "2i", 0.2556, 0.49, 0.9228], ["H", "2i", 0.2885, 0.9561, 0.557], ["H", "2i", 0.4348, 0.3743, 0.4474], ["H", "2i", 0.4572, 0.6977, 0.9755], ["S", "2i", 0.0309, 0.2622, 0.6502], ["S", "2i", 0.1868, 0.4003, 0.1835], ["S", "2i", 0.283, 0.994, 0.849]], "relaxed_in": "r²SCAN+rVV10", "starting_structure": "a measured one from the Crystallography Open Database", "slab": {"atoms": 110, "thickness_A": 27.4, "surface_cell": {"a": 6.86, "b": 8.72, "gamma": 115.9}}}, "ground_state": {"method": "r²SCAN+rVV10", "program": "dft", "energy_above_hull_meV_per_atom": 275, "magnetic_order": "none"}, "notes_on_the_results": {"notes": ["Relaxing moves S atoms by up to 4.8 Å, so the values are of a face that has rearranged, and may no longer end as it was cut.", "The gap at the face isn't converged with thickness: a thinner slab's is at most 1.71 eV."]}, "run_times": {"this_property": ["The learned potential PET-OMat, first guess at the structure, which DFT may not use (55 atoms): 40 s on 4 vCPUs (AMD EPYC).", "The learned potential PET-OMat, screening and relaxations of candidate slabs, 4 runs: from 4.5 min (at most 128 atoms, 1 face) to 17 min (at most 128 atoms, 10 faces) on 16 vCPUs, summing to 36 min.", "r²SCAN+rVV10 relaxation in a fixed cell, 6 runs (cell with vacuum): from 70 s (110 atoms, 4 k-points, 11 steps) to 3.1 min (165 atoms, 4 k-points, 16 steps) on 16 vCPUs (AMD EPYC), summing to 12 min.", "r²SCAN+rVV10 single point, 12 runs: from 11 s (55 atoms, 18 k-points) to 66 s (165 atoms, 6 k-points, cell with vacuum) on 16 vCPUs, summing to 5.8 min.", "r²SCAN+rVV10 single point with band energies, 5 runs: from 10 s (55 atoms, 12 k-points, bands at 1 k-point) to 2.5 min (165 atoms, 6 k-points, bands at 17 k-points, cell with vacuum) on 16 vCPUs (AMD EPYC), summing to 6.3 min.", "HSE06 single point with band energies (55 atoms, 12 k-points, bands at 2 k-points): 36 s on 32 vCPUs (AMD EPYC).", "HSE06 single point, 3 runs (cell with vacuum): from 53 s (55 atoms, 4 k-points) to 99 s (110 atoms, 2 k-points) on 16 vCPUs (AMD EPYC), summing to 4.0 min.", "Together these used 17 vCPU-hours.", "These runs were for 3 cuts of its faces together."]}}